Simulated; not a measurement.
{"formula": "CsCl", "space_group": "Pm-3m", "property": "the volume at which its energy is least, and the bulk modulus", "method": {"name": "AFQMC on the volume, starting from the crystal as relaxed in r²SCAN+rVV10", "program": "Our DFT code; VASP 6.6.1", "by_quantity": ["bulk modulus: AFQMC, under hydrostatic pressure; in a supercell of 4 atoms, carried to the infinite crystal by the RPA", "volume: AFQMC; in a supercell of 4 atoms, carried to the infinite crystal by the RPA"], "in_general": "Auxiliary-field quantum Monte Carlo (AFQMC), without a constraint, in a supercell of up to 168 electrons, carried to the infinite crystal by Hartree–Fock and the random-phase approximation (RPA). It takes three volumes, without vibrations. For twelve simple crystals its volumes lay 0.9% above the measurements in Goldzak et al. (2022) on average, and r²SCAN's 1.2%. Its bulk moduli missed by 2% (at most 8%), and r²SCAN's by 3%. Our DFT code does the random walk, with harder atomic datasets than a ground state's, at their own cutoff. VASP gives Hartree–Fock and the RPA. Our own scripts choose the supercells, extrapolate in the basis and the k-mesh, and add the parts.", "caveats": ["Our DFT code calculated the energy by auxiliary-field quantum Monte Carlo (AFQMC) at 30.84, 34.08 and 37.66 Å³ per atom, in a supercell of 4 atoms at one k-point, with a basis made from PBEsol's orbitals. VASP carried it to the infinite crystal by the random-phase approximation (RPA) on Hartree–Fock orbitals.", "The errors are judged from the walk's noise, and from our tests on other crystals against measurements and in larger supercells."]}, "notes": ["Our DFT code calculated the energy by auxiliary-field quantum Monte Carlo (AFQMC) at 30.84, 34.08 and 37.66 Å³ per atom, in a supercell of 4 atoms at one k-point, with a basis made from PBEsol's orbitals. VASP carried it to the infinite crystal by the random-phase approximation (RPA) on Hartree–Fock orbitals.", "The errors are judged from the walk's noise, and from our tests on other crystals against measurements and in larger supercells. The curve's shape is r²SCAN+rVV10's: the volume takes only its slope from AFQMC, and the bulk modulus its curvature too."], "structure": {"cell": {"a": 4.085}, "sites": [["Cs", "1a", 0, 0, 0], ["Cl", "1b", 0.5, 0.5, 0.5]], "relaxed_in": "r²SCAN+rVV10", "starting_structure": "a measured one from the Crystallography Open Database"}, "values": {"volume_by_AFQMC_in_Å³_per_atom": 33.77, "correction_by_AFQMC_to_the_volume_in_%": -0.9, "bulk_modulus_by_AFQMC_in_GPa": 21}, "notes_on_the_results": {"notes": ["Volume by AFQMC: 33.77 ± 0.53 Å³ per atom, with the atoms at rest, which is 0.9% smaller than r²SCAN+rVV10's 34.08. That makes a = 4.073 ± 0.021 Å. The difference is no more than the error, so it doesn't settle which volume is the larger.", "Bulk modulus by AFQMC: 21 ± 3 GPa, at that volume. On the same path r²SCAN+rVV10 gives 21 GPa, at its own volume.", "From the smallest volume to the largest, AFQMC's energy changes by 4 meV per atom, and r²SCAN+rVV10's by −5. Of AFQMC's, Hartree–Fock gives −177, the RPA's correlation 145 and the walk 36.", "Found in the same way, and set against r²SCAN+rVV10's, the volume with Hartree–Fock alone is far over 5% larger, and with the RPA on Hartree–Fock orbitals it is about 3% larger."], "on_the_method": {"uncertainty_of_the_calculation": {"bulk modulus": "3.0 GPa", "volume": "0.53 Å³ per atom"}}}, "run_times": {"this_calculation": ["Our DFT code, PBEsol ground state (2 atoms, 3×3×3 k-mesh): 1 s on 4 vCPUs (Intel Xeon).", "Our DFT code, r²SCAN+rVV10 relaxation in a fixed cell, 3 runs (2 atoms, 9×9×9 k-mesh, 1 step): 4 to 15 s each on 4 vCPUs (Intel Xeon), summing to 23 s.", "Our DFT code, free-projection AFQMC energy with its PBEsol orbitals, 3 runs (4 atoms, 1 k-point, 32 correlated electrons, 104 orbitals): from 97 s (statistical error of 1.1 meV per atom) to 4.7 min (statistical error of 1.0 meV per atom) on 16 vCPUs (Intel Xeon), summing to 7.9 min."]}}